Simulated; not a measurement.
{"formula": "LaAgSe2", "space_group": "P-42_1m", "property": "band gap", "method": {"name": "HSE06, without phonons or spin–orbit coupling, but for the values that name the coupling", "program": "dft", "known_error": "In our tests on 80 compounds of Cu or Ag, HSE06 missed the measured gap by 0.35 eV on average, and was usually too narrow."}, "structure": {"cell": {"a": 6.957, "c": 4.546}, "sites": [["Ag", "2a", 0, 0, 0], ["La", "2c", 0, 0.5, 0.2459], ["Se", "4e", 0.2, 0.7, 0.7503]], "relaxed_in": "r²SCAN+rVV10", "starting_structure": "a calculated one, made by putting other elements into a structure from the Materials Project or the Crystallography Open Database and relaxing it with the learned potential PET-OMat"}, "values": {"band_gap_eV": 1.91, "gap_type": "direct", "valence_top_at": "Γ", "conduction_bottom_at": "Γ", "least_direct_gap_eV": 1.91, "band_gap_with_spin_orbit_eV": 1.91}, "ground_state": {"method": "r²SCAN+rVV10", "program": "dft", "energy_above_hull_meV_per_atom": 54, "band_gap_eV": 1.43, "magnetic_order": "none"}, "notes_on_the_results": {"notes": ["Spin–orbit coupling doesn't change the gap in r²SCAN on this structure, and so is taken not to change HSE06's.", "The remaining notes are on the crystal's structure and ground state.", "Another structure of this formula, one built by analogy with a form of LaCuSe₂, in space group P2_1/c, lies 53 meV per atom below the crystal."]}, "run_times": {"this_property": ["HSE06 single point (8 atoms, 64 k-points): 20 s on 16 vCPUs (AMD EPYC).", "r²SCAN single point, 2 runs (8 atoms): 8 s (48 k-points) and 11 s (180 k-points) on 4 vCPUs (AMD EPYC).", "r²SCAN single point with band energies, 2 runs (8 atoms, 48 k-points): 5 s (bands at 3 k-points) and 13 s (bands at 46 k-points) on 4 vCPUs (AMD EPYC).", "r²SCAN+SOC single point with band energies (8 atoms, 48 k-points, with a search for the band edges over many further k-points): 28 s on 16 vCPUs (AMD EPYC).", "Together these used 15 vCPU-minutes.", "Of these, the runs added for a study of the band edges with spin–orbit coupling (methods run: r²SCAN, r²SCAN+SOC) used 9.9 vCPU-minutes.", "A calculation may also rest on runs that weren't added for it."]}}